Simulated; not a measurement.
{"formula": "Y3Ni6Si2", "space_group": "Im-3m", "property": "orbital make-up of the electronic states", "method": {"name": "r²SCAN, with Löwdin's projections of the states", "program": "our DFT code", "known_error": "In our tests on 61 crystals, our DFT code and VASP agreed within 0.05 eV on a centre and 1 point on a share nine times in ten, but another choice of orbitals often changes a share by 10 to 60% of itself, and typically moves a centre by 0.1 eV, or by 0.3 for an early metal's d and 0.7 for a metal's p."}, "notes": ["Our DFT code projects the states on free atoms' orbitals, made orthogonal by Löwdin's method, and our own script averages over energy, so counts and shares are approximate.", "A shell's centre is the mean energy of the middle 80% of its filled states, over all its element's atoms, and its marks are the means around their 10% and 90% points. Its count includes its share of the bonds, so a formally empty shell has one too.", "Energies are from the Fermi level, and states are counted down to −12 eV, or −17 for Y 4d and Si 3p. A shell may have gaps between its marks, so its centre is a mean and needn't be a level. Weight in a distant band can pull a mark far out, and the centre too.", "Densities of states are of both spins, and are converged to about 5%, except beside narrow peaks and in dips. Those at the Fermi level are averaged over about 0.1 eV, so beside a steep edge they take in its tail.", "The rest of the states lies in shells that aren't named, such as most elements' outer s, or in no orbital, as between the atoms. Most metals' empty p shells aren't projected on, so their neighbours' counts and shares take in part of that weight.", "The d shell of Y is wide enough to take in part of the neighbours' states, so its weight in the filled states and at the Fermi level can be too high."], "structure": {"cell": {"a": 8.73}, "sites": [["Y", "12e", 0.2877, 0, 0], ["Ni", "24h", 0, 0.3293, 0.3293], ["Si", "8c", 0.25, 0.25, 0.25]], "relaxed_in": "r²SCAN", "starting_structure": "a calculated one from the Materials Project"}, "values": {"filled_shells": {"Y 4d": {"electrons_per_atom": 2.3, "centre_eV": -2.52, "lower_mark_eV": -6.2, "upper_mark_eV": -0.4}, "Ni 3d": {"electrons_per_atom": 8.9, "centre_eV": -2.13, "lower_mark_eV": -3.6, "upper_mark_eV": -1.0}, "Si 3p": {"electrons_per_atom": 3.2, "centre_eV": -3.77, "lower_mark_eV": -5.8, "upper_mark_eV": -0.7}}, "states_at_the_fermi_level_per_eV_per_atom": 0.28, "mean_states_per_eV_per_atom_in_ranges_from_the_fermi_level": {"−1.5 to 0 eV": 1.21, "−0.3 to 0 eV": 0.49, "0 to 0.3 eV": 0.86, "0 to 1.5 eV": 0.5}, "shares_at_the_fermi_level_percent": {"Ni 3d": 53, "Y 4d": 20, "Si 3p": 18, "the rest": 9}, "states_at_the_fermi_level_per_eV_per_atom_of_its_element": {"Y 4d": 0.2, "Ni 3d": 0.27, "Si 3p": 0.27}}, "ground_state": {"method": "r²SCAN", "program": "our DFT code", "energy_above_hull_meV_per_atom": 0, "magnetic_order": "none"}, "notes_on_the_results": {"notes": ["Within 1.5 eV of the Fermi level the density of states, per eV and atom and averaged over about 0.1 eV, is highest (2.91) at −1.40 eV. It stays above half of that from −2.83 to −1.07 eV, which reaches beyond those 1.5 eV. Within 1.5 eV of the Fermi level it is lowest (0.20) at +1.00 eV."]}, "run_times": {"this_property": ["Our DFT code, r²SCAN single point with density of states (22 atoms, 6×6×6 k-mesh, 11×11×11 k-mesh for the density of states): 45 s on 16 vCPUs (Intel Xeon)."]}}